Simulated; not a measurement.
{"material": "amorphous Al₆₀Si₂₂Hf₁₈ oxynitride with 46% N", "family": "amorphous high-κ oxides", "design": {"base": "Al", "second": "Hf", "second_percent": 18, "third": "Si", "third_percent": 22, "fourth": null, "fourth_percent": 0, "nitrogen": 46}, "nominal_atomic_percent": {"Al": 25.19, "Hf": 7.56, "N": 26.69, "O": 31.33, "Si": 9.24}, "method": "One cell of this glass, which learned potentials quenched from the melt and DFT then relaxed. One cell's values scatter about the glass's. Springs kept the hot anions from pairing. So fast a quench leaves more disorder than a real glass has, and the composition may really crystallise or unmix. VASP then calculated the cells in r²SCAN+rVV10 at one k-point, without spin. A cell counts as relaxed if no force is over 0.15 eV/Å. A learned potential proposes how the ions follow a strain or a field, and directions in which it slides are pinned. That can leave one cell's modulus a fifth too high. The moduli are Voigt's averages, an upper bound. Neighbours are counted within 1.32 times the cation's usual distance to its three nearest anions, and their means are over the cations. The mean bond length averages each kind of bond's median. The formation energy is from the elements' crystals and molecules, whose runs had their own cutoff and k-meshes, with no correction. The electrons' responses are plain r²SCAN's. The spectrum is of independent electrons on a finer mesh, with the empty bands raised by HSE06's shift. Tauc's line is fitted where α is 30,000 to 200,000 per cm, and no gap is given where it ends well below the cells' lowest transitions. The index is at 633 nm, from ε∞ in a finite field, with that spectrum's dispersion.", "check_against_measurements": {"summary": "Against measurements on dense films and bulk glasses of oxides and oxynitrides, this method's mean error, and its root-mean-square error in a change, were: density 1% low and 5% (45 cases); Young's modulus 18% low and 21% (29 cases); index 1% high and 3% (34 cases); dielectric constant κ 3% low and 37% (76 cases); Tauc gap 13% low and 23% (31 cases, and 1 with no value). Over amorphous materials of all sorts, they were 1% high and 2% for 50 bond lengths, and 1% high and 13% for 53 coordination numbers. No formation energy or thermal conductivity was compared.", "properties": {"density": {"bar": "met", "least_change_taken_as_resolved": "12%"}, "Young's modulus": {"bar": "missed, with an error in a change of 21% (23% among films), against a bar of 11% and 64% for predicting no change", "least_change_taken_as_resolved": "26%"}, "refractive index": {"bar": "missed, with an error in a change of 4.1% among films, against a bar of 3.5% and 19% for predicting no change", "least_change_taken_as_resolved": "7%"}, "dielectric constant κ": {"bar": "missed, with an error in a change of 37% (45% among films), against a bar of 15% and 90% for predicting no change", "least_change_taken_as_resolved": "57%"}, "Tauc gap": {"bar": "missed, with an error in a change of 23%, against a bar of 9% and 39% for predicting no change", "least_change_taken_as_resolved": "26%"}, "mean bond length": {"bar": "missed, with an error in a change of 2.7% among films, against a bar of 2% and 22% for predicting no change", "least_change_taken_as_resolved": "4%"}, "mean coordination number": {"bar": "missed, with an error in a change of 13% (15% among films), against a bar of 10% and 69% for predicting no change", "least_change_taken_as_resolved": "17%"}}}, "atoms_in_the_cell": {"Al": 26, "Hf": 7, "N": 26, "O": 32, "Si": 9}, "density_g_per_cm3": 4.622, "youngs_modulus_gpa": 198.316, "mean_coordination": 4.643, "mean_bond_length_angstrom": 1.899, "formation_energy_ev_per_atom": -2.361, "static_dielectric_constant": 12.133, "refractive_index": 1.986, "tauc_gap_ev": 4.169, "bulk_modulus_gpa": 157.15, "shear_modulus_gpa": 76.886, "electronic_dielectric_constant": 3.822, "hse06_gap_between_levels_at_gamma_ev": 3.673, "failures": [], "structure_from_the_learned_potential": {"cubic_cell_side_angstrom": 10.36, "positions_angstrom": {"Al": [[2.824, 0.677, 4.589], [4.624, 1.465, 9.219], [1.608, 5.782, 3.931], [0.795, 4.482, 1.432], [5.231, 0.176, 1.406], [0.07, 1.361, 6.087], [9.809, 4.74, 8.981], [0.994, 2.925, 4.216], [2.738, 4.73, 9.784], [6.043, 5.347, 10.171], [8.275, 3.025, 0.897], [7.665, 6.969, 2.189], [2.787, 1.937, 1.63], [4.562, 8.738, 5.869], [2.445, 0.215, 7.615], [6.546, 6.879, 7.389], [5.923, 9.142, 9.205], [8.993, 4.24, 3.398], [9.119, 0.687, 3.287], [4.127, 6.046, 5.072], [3.536, 7.626, 8.077], [3.859, 8.663, 2.932], [9.784, 9.801, 7.972], [1.112, 7.04, 9.878], [8.348, 7.551, 9.93], [5.264, 3.39, 1.361]], "Hf": [[0.15, 8.614, 2.167], [1.385, 8.406, 5.412], [0.409, 2.236, 9.826], [2.017, 4.711, 6.862], [5.246, 3.96, 7.259], [7.495, 1.923, 8.119], [6.914, 2.556, 4.266]], "N": [[8.909, 3.459, 7.962], [3.281, 5.163, 3.241], [1.84, 5.839, 0.806], [5.771, 0.227, 8.072], [8.042, 6.631, 6.383], [6.629, 9.971, 0.391], [0.004, 5.445, 6.794], [8.382, 3.986, 5.21], [5.845, 2.816, 8.843], [2.939, 8.913, 6.89], [2.654, 2.248, 3.552], [8.641, 1.599, 10.034], [3.69, 4.073, 5.599], [10.308, 8.391, 6.926], [8.355, 2.605, 2.68], [6.208, 2.241, 6.235], [7.903, 5.708, 3.422], [4.482, 1.79, 0.822], [9.76, 3.971, 0.373], [0.483, 4.414, 3.261], [9.684, 6.61, 9.039], [0.708, 3.123, 6.081], [2.243, 6.391, 5.586], [1.283, 8.657, 0.332], [4.354, 4.895, 0.556], [5.288, 3.176, 3.234]], "O": [[7.01, 6.657, 0.535], [9.148, 10.266, 1.663], [4.361, 0.341, 5.42], [6.279, 9.066, 5.532], [7.143, 7.994, 8.611], [4.318, 7.726, 4.405], [2.507, 9.513, 3.798], [1.52, 0.88, 0.866], [2.305, 6.461, 8.643], [3.697, 1.614, 7.492], [3.129, 0.168, 9.346], [6.807, 3.965, 0.705], [6.176, 5.46, 8.401], [5.286, 9.884, 3.085], [7.324, 8.378, 3.112], [0.985, 7.33, 3.462], [8.998, 9.363, 9.558], [0.776, 0.674, 8.359], [5.957, 5.345, 5.452], [3.539, 4.312, 8.243], [3.575, 9.781, 1.411], [10.179, 1.632, 4.32], [9.009, 0.693, 6.945], [4.0, 7.34, 1.834], [10.088, 9.558, 3.869], [9.146, 7.501, 1.288], [4.829, 7.14, 6.852], [1.614, 0.48, 5.912], [1.174, 3.974, 8.855], [4.508, 8.163, 9.381], [1.976, 3.254, 0.757], [7.472, 0.515, 4.035]], "Si": [[2.377, 9.883, 0.294], [9.572, 3.985, 6.467], [9.565, 6.873, 7.202], [3.812, 3.629, 3.951], [3.432, 5.882, 1.642], [7.576, 5.598, 5.093], [6.623, 9.452, 4.02], [8.257, 0.057, 0.282], [5.108, 1.039, 6.727]]}}, "structure_relaxed_by_dft": {"cubic_cell_side_angstrom": 10.343, "positions_angstrom": {"Al": [[2.822, 0.665, 4.569], [4.629, 1.465, 9.2], [1.606, 5.783, 3.912], [0.801, 4.465, 1.421], [5.229, 0.179, 1.414], [0.081, 1.363, 6.123], [9.787, 4.738, 8.961], [0.992, 2.921, 4.234], [2.737, 4.657, 9.792], [6.044, 5.326, 10.154], [8.272, 3.018, 0.9], [7.66, 6.957, 2.193], [2.782, 1.906, 1.628], [4.543, 8.718, 5.853], [2.449, 0.236, 7.578], [6.519, 6.862, 7.368], [5.899, 9.121, 9.188], [8.983, 4.22, 3.387], [9.113, 0.705, 3.301], [4.114, 6.046, 5.077], [3.5, 7.622, 8.048], [3.87, 8.64, 2.923], [9.748, 9.778, 7.962], [1.101, 7.014, 9.837], [8.319, 7.544, 9.925], [5.269, 3.379, 1.371]], "Hf": [[0.157, 8.633, 2.149], [1.338, 8.417, 5.361], [0.414, 2.232, 9.781], [2.015, 4.758, 6.876], [5.231, 3.954, 7.243], [7.5, 1.916, 8.118], [6.915, 2.557, 4.269]], "N": [[8.924, 3.418, 7.96], [3.275, 5.16, 3.221], [1.853, 5.814, 0.773], [5.741, 0.22, 8.065], [8.018, 6.618, 6.37], [6.616, 9.94, 0.393], [10.332, 5.441, 6.819], [8.382, 3.977, 5.209], [5.844, 2.828, 8.832], [2.937, 8.918, 6.865], [2.645, 2.243, 3.544], [8.634, 1.593, 10.03], [3.671, 4.09, 5.59], [10.278, 8.384, 6.908], [8.369, 2.568, 2.676], [6.213, 2.225, 6.215], [7.86, 5.661, 3.403], [4.487, 1.791, 0.814], [9.745, 3.965, 0.37], [0.489, 4.4, 3.255], [9.654, 6.608, 9.031], [0.732, 3.132, 6.09], [2.22, 6.409, 5.552], [1.28, 8.636, 0.298], [4.36, 4.871, 0.562], [5.283, 3.17, 3.236]], "O": [[6.987, 6.653, 0.542], [9.12, 10.243, 1.685], [4.361, 0.328, 5.393], [6.27, 9.049, 5.555], [7.117, 7.975, 8.598], [4.344, 7.704, 4.385], [2.517, 9.48, 3.78], [1.481, 0.863, 0.878], [2.251, 6.461, 8.557], [3.704, 1.637, 7.455], [3.093, 0.223, 9.323], [6.811, 3.961, 0.726], [6.179, 5.447, 8.388], [5.309, 9.833, 3.074], [7.387, 8.356, 3.16], [0.937, 7.313, 3.441], [8.972, 9.347, 9.546], [0.761, 0.706, 8.301], [5.946, 5.315, 5.464], [3.542, 4.333, 8.241], [3.561, 9.792, 1.416], [10.13, 1.656, 4.365], [8.976, 0.689, 6.94], [3.987, 7.336, 1.808], [10.124, 9.568, 3.878], [9.142, 7.486, 1.292], [4.796, 7.109, 6.835], [1.609, 0.474, 5.883], [1.177, 3.971, 8.843], [4.467, 8.161, 9.358], [1.986, 3.223, 0.725], [7.468, 0.518, 4.052]], "Si": [[2.369, 9.865, 0.281], [9.574, 3.978, 6.464], [9.532, 6.873, 7.199], [3.804, 3.633, 3.945], [3.43, 5.871, 1.623], [7.563, 5.58, 5.084], [6.641, 9.428, 4.042], [8.241, 0.054, 0.295], [5.113, 1.022, 6.699]]}}, "run_times": ["melt and quench on the learned potential PET-MAD-S 1.6 (with VASP's single points, to correct its pressure), 6 runs (98 to 100 atoms): 6,258 to 7,041 s each on 4 vCPUs (AMD EPYC, Intel Xeon).", "r²SCAN+rVV10 relaxation in VASP, 6 runs (98 to 100 atoms): 199 to 615 s each on 16 vCPUs (AMD EPYC, Intel Xeon).", "r²SCAN response to a field in VASP, 4 runs (100 atoms): 523 to 1,147 s each on 16 vCPUs (AMD EPYC, Intel Xeon).", "r²SCAN+rVV10 force constants in VASP, 4 runs (100 atoms): 520 to 780 s each on 16 vCPUs (AMD EPYC, Intel Xeon).", "r²SCAN+rVV10 elastic constants in VASP, 6 runs (98 to 100 atoms): 817 to 1,054 s each on 16 vCPUs (AMD EPYC).", "HSE06 levels in VASP, 4 runs (100 atoms): 136 to 187 s each on 16 vCPUs (AMD EPYC).", "r²SCAN optical spectrum in VASP, 4 runs (100 atoms): 518 to 714 s each on 16 vCPUs (AMD EPYC)."]}